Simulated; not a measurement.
{"formula": "CsSn2Cl5", "space_group": "I4/mcm", "property": "lattice thermal conductivity", "of": {"temperature_K": 300}, "method": {"name": "harmonic phonons by finite displacements in r²SCAN+rVV10", "program": "Our DFT code for the forces and phonopy 4.13 for the interpolation, with our own scripts for the force constants and sums", "known_error": "In our tests of r²SCAN, 11 of 136 crystals with a measured structure had an imaginary mode, and in 7 crystals whose lowest mode was at 20i to 73i cm⁻¹, VASP's lay within 9 cm⁻¹ of it."}, "notes": ["Wavevectors q are in the reciprocal axes of the conventional cell.", "The values leave out spin–orbit coupling.", "The remaining notes are on the crystal's structure and ground state.", "The gap of a halide in r²SCAN+rVV10 is typically 25 to 35% too narrow, by our tests."], "values": {"conductivity_W_per_m_K": null}, "structure": {"cell": {"a": 8.067, "c": 14.77}, "sites": [["Cs", "4a", 0, 0, 0.25], ["Sn", "8h", 0.1788, 0.6788, 0], ["Cl", "4c", 0, 0, 0], ["Cl", "16l", 0.1643, 0.6643, 0.3738]], "relaxed_in": "r²SCAN+rVV10", "starting_structure": "a measured one from the Crystallography Open Database"}, "ground_state": {"method": "r²SCAN+rVV10", "program": "our DFT code", "energy_above_hull_meV_per_atom": 0, "magnetic_order": "none"}, "notes_on_the_results": {"notes": ["No conductivity was calculated, since the Boltzmann equation needs every phonon to be real.", "There are imaginary modes at 3 of the 4 wavevectors that were calculated. The lowest calculated mode is 37i cm⁻¹ at q = (1/2, 1/2, 0). It has 82% of its kinetic energy on Sn and 18% on Cl, and moves the atoms mostly perpendicular to c. So the crystal would distort at 0 K, unless zero-point motion prevents it. Heat can make such a structure stable, which harmonic phonons can't show."]}, "run_times": {"this_property": ["Our DFT code, r²SCAN+rVV10 single point (16 atoms, 4×4×4 k-mesh): 20 s on 4 vCPUs (AMD EPYC).", "Our DFT code, r²SCAN+rVV10 single point, 35 runs: from 13 s (16 atoms, 4×4×4 k-mesh) to 82 s (32 atoms, 32 k-points) on 16 vCPUs, summing to 16 min.", "Our DFT code, r²SCAN DFPT permittivity and Born charges with their ground state (16 atoms, 3×3×3 k-mesh, further k-points of its own for the field's response): 19 s on 16 vCPUs (AMD EPYC).", "phonopy, phonon spectrum and thermal properties from given force constants (16 atoms): 3 s on 4 vCPUs (AMD EPYC).", "phonopy, phonon density of states from given force constants (16 atoms): 2 s on 4 vCPUs (AMD EPYC).", "Together these used 4.4 vCPU-hours."]}}